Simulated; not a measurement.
{"formula": "Ca4RhPd3", "space_group": "P4/mmm", "property": "Bader charges", "method": {"name": "r²SCAN, with Bader's analysis of the density", "program": "our DFT code", "known_error": "In our tests on over 100 crystals, our DFT code's and VASP's mean charges of an element differed by 0.01 e in the median, and by about 0.3 e at most, in perchlorates, where our DFT code's match a calculation with all the electrons."}, "notes": ["A Bader charge is not an oxidation state: in a salt it's usually smaller, and in an alloy it also counts how the atoms share the space.", "Our own script averages the atoms' charges, and gives any maximum of the density on a bond between two like atoms of a non-metal or metalloid to those atoms.", "Electrons between the atoms, as in an electride, count as an atom's unless the density has a maximum there."], "values": {"mean_charges_e": {"Ca": 1.31, "Rh": -1.44, "Pd": -1.27}, "mean_basin_volumes_Å3": {"Ca": 13.2, "Rh": 29.3, "Pd": 28.5}}, "structure": {"cell": {"a": 4.92, "c": 6.919}, "sites": [["Ca", "4i", 0, 0.5, 0.247], ["Rh", "1a", 0, 0, 0], ["Pd", "1b", 0, 0, 0.5], ["Pd", "1c", 0.5, 0.5, 0], ["Pd", "1d", 0.5, 0.5, 0.5]], "relaxed_in": "r²SCAN", "starting_structure": "a calculated one from the Alexandria database"}, "ground_state": {"method": "r²SCAN", "program": "our DFT code", "energy_above_hull_meV_per_atom": 46, "magnetic_order": "none"}, "run_times": {"this_property": ["Our DFT code, r²SCAN single point with Bader charges (8 atoms, 490 k-points): 16 s on 4 vCPUs (AMD EPYC)."]}}